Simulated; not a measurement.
{"formula": "CuSbS3", "space_group": "R-3", "property": "orbital make-up of the electronic states", "method": {"name": "r²SCAN+rVV10, with Löwdin's projections of the states", "program": "our DFT code", "known_error": "In our tests on 61 crystals, our DFT code and VASP agreed within 0.05 eV on a centre and 1 point on a share nine times in ten, but another choice of orbitals often changes a share by 10 to 60% of itself, and typically moves a centre by 0.1 eV, or by 0.3 for an early metal's d and 0.7 for a metal's p."}, "notes": ["Our DFT code projects the states on free atoms' orbitals, made orthogonal by Löwdin's method, and our own script averages over energy, so counts and shares are approximate.", "A shell's centre is the mean energy of the middle 80% of its filled states, over all its element's atoms, and its marks are the means around their 10% and 90% points. Its count includes its share of the bonds, so a formally empty shell has one too.", "Energies are from the valence-band top, and states are counted down to −12 eV, or −17 for Sb 5s, Sb 5p and S 3p. A shell may have gaps between its marks, so its centre is a mean and needn't be a level. Weight in a distant band can pull a mark far out, and the centre too.", "The shares of the highest filled and the lowest empty state are means over any states that are degenerate with them. Those within 0.3 eV can differ, since a flatter band nearby can outweigh that state.", "The rest of the states lies in shells that aren't named, such as most elements' outer s, or in no orbital, as between the atoms. Most metals' empty p shells aren't projected on, so their neighbours' counts and shares take in part of that weight.", "These states are calculated without spin–orbit coupling, which would split Sb 5p.", "The remaining notes are on the crystal's structure and ground state.", "r²SCAN+rVV10 puts Cu's and Ag's filled d levels too high, so such a compound's gap is typically 0.6 to 1.1 eV too narrow, and can close."], "values": {"filled_shells": {"Cu 3d": {"electrons_per_atom": 9.7, "centre_eV": -1.96, "lower_mark_eV": -3.5, "upper_mark_eV": -0.7}, "Sb 5s": {"electrons_per_atom": 1.5, "centre_eV": -10.41, "lower_mark_eV": -15.1, "upper_mark_eV": -5.5}, "Sb 5p": {"electrons_per_atom": 2.5, "centre_eV": null, "lower_mark_eV": null, "upper_mark_eV": -2.5}, "S 3p": {"electrons_per_atom": 4.6, "centre_eV": -3.03, "lower_mark_eV": -6.1, "upper_mark_eV": -0.7}}, "shares_within_0.3_eV_of_the_valence_band_top_percent": {"S 3p": 61, "Cu 3d": 34, "Sb 5s": 1, "Sb 5p": 1, "the rest": 3}, "shares_within_0.3_eV_of_the_conduction_band_bottom_percent": {"S 3p": 64, "Sb 5s": 25, "Cu 3d": 3, "Sb 5p": 1, "the rest": 8}, "shares_of_the_highest_filled_state_percent": {"S 3p": 62, "Cu 3d": 35, "the rest": 3}, "shares_of_the_lowest_empty_state_percent": {"S 3p": 45, "Sb 5s": 31, "the rest": 24}}, "structure": {"cell": {"a": 6.282, "c": 18.16}, "sites": [["Cu", "6c", 0, 0, 0.0752], ["Sb", "6c", 0, 0, 0.3345], ["S", "18f", 0.0033, 0.3522, 0.9168]], "relaxed_in": "r²SCAN+rVV10", "starting_structure": "a calculated one from the Alexandria database"}, "ground_state": {"method": "r²SCAN+rVV10", "program": "our DFT code", "energy_above_hull_meV_per_atom": 38, "magnetic_order": "none"}, "notes_on_the_results": {"notes": ["Part of Sb 5p lies far down, among the s bands, which pull its lower mark down to −13.6 eV, and can pull its centre too, which comes out at −6.48 eV, so neither is given as a value."]}, "run_times": {"this_property": ["Our DFT code, r²SCAN+rVV10 single point with density of states (10 atoms, 6×6×6 k-mesh, 11×11×11 k-mesh for the density of states): 27 s on 16 vCPUs (AMD EPYC)."]}}